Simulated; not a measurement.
{"formula": "Cu7PS6", "space_group": "P2_13", "property": "effective masses", "method": {"name": "r²SCAN without spin–orbit coupling or phonons, as the bare bands' conductivity masses, averaged over each edge's carriers at 300 K", "program": "The DFT code and BoltzTraP2 26.3.1"}, "notes": ["The distance to the next band is the least at one k-point, among the states within 0.1 eV of the edge.", "The remaining notes are on the crystal's structure and ground state.", "r²SCAN puts Cu's and Ag's filled d levels too high, so such a compound's gap is typically 0.6 to 1.1 eV too narrow, and can close."], "caution": "Some of these results are doubtful; see the notes after them.", "structure": {"cell": {"a": 9.614}, "sites": [["Cu", "4a", 0.1095, 0.1095, 0.1095], ["Cu", "12b", 0.0133, 0.3446, 0.3238], ["Cu", "12b", 0.0251, 0.7663, 0.7464], ["P", "4a", 0.4948, 0.4948, 0.4948], ["S", "4a", 0.2402, 0.2402, 0.2402], ["S", "4a", 0.6192, 0.6192, 0.6192], ["S", "4a", 0.9811, 0.9811, 0.9811], ["S", "12b", 0.1198, 0.6377, 0.1175]], "relaxed_in": "r²SCAN", "starting_structure": "a calculated one from the Materials Project"}, "values": {"electron_mass_mₑ": 0.66, "electron_density_of_states_mass_mₑ": 0.63, "effective_density_of_conduction_states_at_300_K_per_cm3": 1.2e+19, "conduction_bottom_at": "Γ", "distance_to_the_next_conduction_band_eV": 0.68, "hole_mass_mₑ": 5.1, "hole_density_of_states_mass_mₑ": 9.9, "effective_density_of_valence_states_at_300_K_per_cm3": 7.8e+20, "valence_top_at": "Γ", "distance_to_the_next_valence_band_eV": 0.0}, "ground_state": {"method": "r²SCAN", "program": "dft", "energy_above_hull_meV_per_atom": 46, "magnetic_order": "none"}, "notes_on_the_results": {"notes": ["The gap of these bands, 1.09 eV, is well under HSE06's with spin–orbit coupling, 1.87, so their edges may be other states than the real ones, or have other shapes."], "on_the_method": {"known_error": "We have no test on bands as narrow as its holes', whose masses depend strongly on the functional, and whose real carriers often hop as small polarons."}}, "run_times": {"this_property": ["r²SCAN single point with band energies, 9 runs (56 atoms, 3×3×3 k-mesh): from 17 s (bands at 1 k-point) to 6.8 min (bands at 160 k-points) on 16 vCPUs (AMD EPYC), summing to 29 min.", "BoltzTraP2, band interpolation and Boltzmann transport (56 atoms, 13 bands, 220 irreducible k-points): 4 s on 4 vCPUs (Intel Xeon).", "Together these used 7.6 vCPU-hours."]}}